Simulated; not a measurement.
{"formula": "MnTiTe4", "space_group": "P2/m", "property": "band gap", "method": {"name": "HSE06, without phonons or spin–orbit coupling", "program": "dft", "known_error": "In our tests HSE06 left no gap in two magnets that are measured to have one of about 1 eV or more."}, "notes": ["The calculation keeps the crystal's symmetry, so it could miss a gap that needs orbitals or charges to order, or atoms to pair.", "The remaining notes are on the crystal's structure and ground state.", "r²SCAN+rVV10 can give a metal moments that are too large, or that the real one lacks, and can choose the wrong order."], "caution": "The crystal's structure or ground state is in some doubt; see the notes after the results.", "structure": {"cell": {"a": 6.547, "b": 3.799, "c": 7.017, "beta": 107.89}, "sites": [["Mn", "1a", 0, 0, 0], ["Ti", "1e", 0.5, 0.5, 0], ["Te", "2m", 0.2482, 0, 0.7499], ["Te", "2n", 0.2445, 0.5, 0.246]], "relaxed_in": "r²SCAN+rVV10", "starting_structure": "a calculated one from the Alexandria database"}, "values": {"band_gap_eV": 0.0}, "ground_state": {"method": "r²SCAN+rVV10", "program": "dft", "energy_above_hull_meV_per_atom": 32, "band_gap_eV": 0.0, "band_gap_with_spin_orbit_eV": 0.0, "magnetic_order": "ferromagnetic"}, "notes_on_the_results": {"notes": ["Neither spin has a gap at the Fermi level in HSE06.", "The remaining notes are on the crystal's structure and ground state.", "Another structure of this formula, one built by analogy with a form of TiTaTe₄, in space group P-3m1, lies 19 meV per atom below the crystal."]}, "run_times": {"this_property": ["HSE06 single point with band energies, 2 runs (6 atoms, 96 k-points, bands at 8 k-points, spin-polarised): 40 to 42 s each on 16 vCPUs (AMD EPYC).", "PBEsol+U single point, 2 runs (6 atoms, 16 k-points, spin-polarised): 7 to 11 s each on 4 vCPUs.", "PBEsol+U search for the lowest filling of the orbitals (6 atoms, 16 k-points, spin-polarised, light settings): 12 s on 4 vCPUs (Intel Xeon).", "Together these used 24 vCPU-minutes."]}}